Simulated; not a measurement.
{"formula": "CsCuS4", "space_group": "P2_12_12_1", "property": "surface energy and band edges", "of": {"face": "(0 1 0)", "termination": "S, with S (out of CsS) at 0.27 Å, Cs (out of CsS) at 1.49 Å and CuS at 2.10 Å beneath it as cut"}, "method": {"name": "r²SCAN+rVV10 on a slab, with HSE06 for the band edges that are marked so", "program": "dft", "known_error": "In our tests on ten faces, ionisation energies were on average 0.4 eV off in HSE06 and 0.8 in r²SCAN, and up to 1.1 and 1.7 too low (MgO), and seven faces' affinities 0.3 and 0.4 eV off on average, and up to 0.9 and 1.2; the surface energy is untested."}, "notes": ["The band edges are the crystal's own, and leave out the face's states in the gap.", "The cut isn't flat, but goes round some atoms.", "The cut breaks 20.0 Cs–S (3.46 to 3.88 Å) bonds per nm², for the two new faces together.", "The slab is bare and stoichiometric. A learned potential (PET-OMat) chose its cut and starting positions, from which r²SCAN+rVV10 relaxed it, with its middle held. A reconstruction may have been missed.", "The remaining notes are on the crystal's structure and ground state.", "r²SCAN+rVV10 puts Cu's and Ag's filled d levels too high, so such a compound's gap is typically 0.6 to 1.1 eV too narrow, and can close."], "structure": {"cell": {"a": 5.208, "b": 8.713, "c": 13.472}, "sites": [["Cs", "4a", 0.1633, 0.0713, 0.3353], ["Cu", "4a", 0.0338, 0.1423, 0.0623], ["S", "4a", 0.0682, 0.568, 0.9239], ["S", "4a", 0.1212, 0.706, 0.5926], ["S", "4a", 0.1506, 0.3597, 0.8486], ["S", "4a", 0.1818, 0.9007, 0.0963]], "relaxed_in": "r²SCAN+rVV10", "starting_structure": "a measured one from the Crystallography Open Database", "slab": {"atoms": 72, "thickness_A": 26.1, "surface_cell": {"a": 5.21, "b": 13.47, "gamma": 90.0}}}, "values": {"surface_energy_J_per_m2": 0.36, "ionisation_energy_eV": 5.03, "electron_affinity_eV": 3.06, "ionisation_energy_hse06_eV": 5.63, "electron_affinity_hse06_eV": 2.78, "gap_at_face_eV": 1.16, "filled_surface_states_above_valence_top_eV": 0.63, "empty_surface_states_below_conduction_bottom_eV": 0.17, "tensile_surface_stress_averaged_over_directions_N_per_m": 0.0, "outer_atoms_move_out_from_slab_middle_A": {"S": -0.02}}, "ground_state": {"method": "r²SCAN+rVV10", "program": "dft", "energy_above_hull_meV_per_atom": 5, "magnetic_order": "none"}, "notes_on_the_results": {"notes": ["Another cut of this face gives 0.35 J/m²."]}, "run_times": {"this_property": ["The learned potential PET-OMat, first guess at the structure, which DFT may not use (24 atoms): 8 s on 4 vCPUs (AMD EPYC).", "The learned potential PET-OMat, screening and relaxations of candidate slabs, 3 runs (at most 128 atoms): from 1.9 min (1 face) to 9.2 min (14 faces) on 16 vCPUs (AMD EPYC), summing to 13 min.", "r²SCAN+rVV10 relaxation in a fixed cell, 8 runs (cell with vacuum): from 23 s (24 atoms, 8 k-points, 6 steps) to 1.8 min (72 atoms, 8 k-points, 8 steps) on 16 vCPUs, summing to 7.8 min.", "r²SCAN+rVV10 single point, 11 runs (cell with vacuum): from 12 s (24 atoms, 12 k-points) to 68 s (72 atoms, 8 k-points) on 16 vCPUs, summing to 5.5 min.", "r²SCAN+rVV10 single point, 4 runs (24 atoms): from 26 s (6 k-points, cell with vacuum) to 34 s (32 k-points) on 4 vCPUs (AMD EPYC), summing to 2.0 min.", "r²SCAN+rVV10 single point with band energies, 4 runs (cell with vacuum): from 47 s (48 atoms, 12 k-points, bands at 22 k-points) to 3.1 min (72 atoms, 8 k-points, bands at 18 k-points) on 16 vCPUs, summing to 7.9 min.", "r²SCAN+rVV10 single point with band energies, 2 runs (24 atoms, bands at 1 k-point): 18 s (18 k-points) and 20 s (20 k-points) on 4 vCPUs (AMD EPYC).", "HSE06 single point with band energies (24 atoms, 20 k-points, bands at 3 k-points): 49 s on 32 vCPUs (Intel Xeon).", "HSE06 single point, 4 runs (cell with vacuum): from 34 s (24 atoms, 6 k-points) to 93 s (48 atoms, 3 k-points) on 16 vCPUs, summing to 4.5 min.", "Together these used 11 vCPU-hours.", "These runs were for 4 cuts of its faces together."]}}